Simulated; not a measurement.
{"formula": "HfAg5", "space_group": "C2/m", "property": "relaxed structure and formation energy", "method": {"name": "r²SCAN", "program": "dft", "known_error": "On alloys and other crystals with few anions or none in our tests, it missed measured formation enthalpies by 0.05 eV per atom and volumes by 1.5% on average. Its competing phases and elements may have used any of our builds. Put on one zero, their energies agreed within 0.13 meV per atom in nine of ten, but about one magnetic run in fifty ended in another state."}, "notes": ["A learned potential took the relaxation's first steps, and DFT finished it. No distortion of lower symmetry was looked for, except any that an order of spins or orbitals brings, so the crystal may be unstable against one.", "The values with spin–orbit coupling rest on a further run, with no atom moved. All the others leave it out.", "The hull is built from a list of measured and predicted phases of these elements, in the same method. Most of those were relaxed by a learned potential and then loosely by DFT, which in a few left the potential's cell as it was.", "In our tests the cohesive energies of 22 transition metals missed by 0.4 eV per atom on average, and a compound carries its elements' errors in proportion.", "The states at the Fermi level are averaged over about 0.1 eV.", "A label such as Ag1 counts that element's sites, in the structure's order.", "The formation energy is relative to hcp Hf and fcc Ag.", "Our list of phases has no other structure of this formula, so none was compared."], "values": {"formation_energy_eV_per_atom": 0.07, "energy_above_hull_meV_per_atom": 107, "cohesive_energy_eV_per_atom": 3.38, "band_gap_eV": 0.0, "states_at_fermi_level_per_eV_per_atom": 0.46, "unenhanced_sommerfeld_coefficient_mJ_per_K2_per_mol_of_atoms": 1.08, "density_g_per_cm3": 11.09, "volume_Å3_per_atom": 17.92, "magnetic_order": "none", "formation_energy_with_spin_orbit_eV_per_atom": 0.069, "band_gap_with_spin_orbit_eV": 0.0, "states_at_fermi_level_with_spin_orbit_per_eV_per_atom": 0.46, "dimensions_of_bonding": 3, "is_polar": false, "nearest_neighbours_Å": {"Ag–Ag": 2.84, "Hf–Ag": 2.89}, "neighbours": {"Hf": "12 Ag at 2.89 to 3.14 Å [cuboctahedron]", "Ag1": "10 Ag (4 at 2.84, 4 at 2.92 and 2 at 3.02 Å) and 2 Hf at 3.14 Å [cuboctahedron]", "Ag2": "9 Ag at 2.88 to 3.17 Å and 3 Hf (2 at 2.89 and 1 at 2.96 Å) [cuboctahedron]", "Ag3": "10 Ag at 2.84 to 3.17 Å and 2 Hf at 2.91 Å [cuboctahedron]"}, "shortest_distances_of_other_pairs_Å": {"Hf–Hf": 3.82}, "lowest_mixture_of_other_formulas": [{"formula": "Ag", "share_of_atoms": 0.667}, {"formula": "HfAg", "space_group": "P4/nmm", "share_of_atoms": 0.333, "formation_energy_eV_per_atom": -0.11, "structure_is_from": "the Materials Project"}], "energy_above_that_mixture_meV_per_atom": 107}, "structure": {"cell": {"a": 9.431, "b": 3.822, "c": 6.271, "beta": 107.99}, "sites": [["Hf", "2a", 0, 0, 0], ["Ag", "2c", 0, 0, 0.5], ["Ag", "4i", 0.3303, 0, 0.167], ["Ag", "4i", 0.3369, 0, 0.6642]], "relaxed_in": "r²SCAN", "before_relaxation": {"source": "a calculated one from the Alexandria database", "space_group": "C2/m", "cell": {"a": 9.481, "b": 3.916, "c": 6.258, "beta": 107.81}, "sites": [["Hf", "2a", 0, 0, 0], ["Ag", "2c", 0, 0, 0.5], ["Ag", "4i", 0.3311, 0, 0.1658], ["Ag", "4i", 0.3372, 0, 0.6662]]}}, "notes_on_the_results": {"notes": ["No lower state came from starting with parallel or opposed spins."]}, "run_times": {"relaxation_and_ground_state": ["The learned potential PET-MAD, first guess at the structure, which DFT may not use (6 atoms): 12 s on 4 vCPUs (AMD EPYC).", "r²SCAN single point, 6 runs (6 atoms): from 15 s (288 k-points, spin-polarised, light settings) to 43 s (972 k-points) on 4 vCPUs, summing to 2.6 min.", "r²SCAN single point, 4 runs (12 atoms, 144 k-points, spin-polarised, light settings): 11 to 18 s each on 16 vCPUs, summing to 53 s.", "r²SCAN relaxation (6 atoms, 400 k-points, 7 steps): 13 s on 16 vCPUs (AMD EPYC).", "r²SCAN single point with band energies (6 atoms, 480 k-points, bands at 546 k-points): 11 s on 16 vCPUs (AMD EPYC).", "r²SCAN single point with density of states (6 atoms, 192 k-points, 1,536-point k-mesh for the density of states): 9 s on 16 vCPUs (AMD EPYC).", "r²SCAN+SOC single point with density of states (6 atoms, 192 k-points, 1,536-point k-mesh for the density of states): 48 s on 16 vCPUs (Intel Xeon).", "Together these used 47 vCPU-minutes."]}}